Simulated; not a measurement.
{"formula": "SrAl2As2O7", "space_group": "R32", "property": "infrared spectrum", "method": {"name": "r²SCAN, from the harmonic vibrations at Γ and the Born charges", "program": "dft", "known_error": "In our tests of r²SCAN on 200 measured infrared and Raman lines of 41 crystals, half of the frequencies were within 1.6% and nine in ten within 7%, soft ones worst, but no intensity was compared with a measurement."}, "notes": ["By symmetry, the optical modes are 5A1, seen in Raman spectra alone; 6A2, seen in infrared spectra alone; and 11E, seen in both Raman and infrared spectra.", "Only a few kinds of bond are examined in naming a mode's motion, so it may also stretch others.", "The lines are at their harmonic, transverse frequencies. Stability away from Γ wasn't calculated. Intensities are areas, averaged over directions and for a mole of the formula as it's written. A relative one has the largest as 100, and is null where symmetry forbids the line. Brackets give the direction of the field that is absorbed. Only the main shares of the kinetic energy are given.", "The remaining notes are on the crystal's structure and ground state.", "The gap in r²SCAN is typically 20 to 30% too narrow, by our tests."], "structure": {"cell": {"a": 5.2, "c": 23.623}, "sites": [["Sr", "3a", 0, 0, 0], ["Al", "6c", 0, 0, 0.4283], ["As", "6c", 0, 0, 0.2284], ["O", "3b", 0, 0, 0.5], ["O", "18f", 0.0123, 0.4052, 0.9334]], "relaxed_in": "r²SCAN", "starting_structure": "a calculated one from the Open Quantum Materials Database"}, "values": {"infrared_active_lines": 17, "strongest_line_cm-1": 709, "its_intensity_km_per_mol": 2970, "total_intensity_km_per_mol": 7127, "highest_polar_longitudinal_frequency_cm-1": 1087, "lines": [{"frequency_cm-1": 56, "symmetry": "E (⊥ c)", "relative_intensity": 0, "raman_active": true, "kinetic_energy": "As 49%, O 38%"}, {"frequency_cm-1": 114, "symmetry": "E (⊥ c)", "relative_intensity": 3, "raman_active": true, "kinetic_energy": "Sr 62%, As 19%, O 18%"}, {"frequency_cm-1": 133, "symmetry": "E (⊥ c)", "relative_intensity": 5, "raman_active": true, "kinetic_energy": "O 69%"}, {"frequency_cm-1": 154, "symmetry": "A1", "relative_intensity": null, "raman_active": true, "kinetic_energy": "As 72%, O 28%"}, {"frequency_cm-1": 154, "symmetry": "A2 (∥ c)", "relative_intensity": 5, "raman_active": false, "kinetic_energy": "Sr 68%, O 23%"}, {"frequency_cm-1": 239, "symmetry": "A2 (∥ c)", "relative_intensity": 0, "raman_active": false, "kinetic_energy": "O 58%, Al 31%"}, {"frequency_cm-1": 244, "symmetry": "E (⊥ c)", "relative_intensity": 1, "raman_active": true, "kinetic_energy": "O 76%, As 15%"}, {"frequency_cm-1": 261, "symmetry": "A2 (∥ c)", "relative_intensity": 0, "raman_active": false, "kinetic_energy": "O 43%, As 35%, Al 20%"}, {"frequency_cm-1": 265, "symmetry": "A1", "relative_intensity": null, "raman_active": true, "kinetic_energy": "O 91%"}, {"frequency_cm-1": 273, "symmetry": "E (⊥ c)", "relative_intensity": 3, "raman_active": true, "kinetic_energy": "O 84%"}, {"frequency_cm-1": 382, "symmetry": "E (⊥ c)", "relative_intensity": 11, "raman_active": true, "kinetic_energy": "O 53%, Al 34%"}, {"frequency_cm-1": 394, "symmetry": "E (⊥ c)", "relative_intensity": 19, "raman_active": true, "kinetic_energy": "O 59%, Al 33%"}, {"frequency_cm-1": 471, "symmetry": "A1", "relative_intensity": null, "raman_active": true, "kinetic_energy": "Al 50%, O 43%"}, {"frequency_cm-1": 576, "symmetry": "E (⊥ c)", "relative_intensity": 12, "raman_active": true, "kinetic_energy": "O 66%, Al 18%, As 16%", "motion": "stretches As–O"}, {"frequency_cm-1": 592, "symmetry": "E (⊥ c)", "relative_intensity": 27, "raman_active": true, "kinetic_energy": "O 68%, Al 16%, As 16%", "motion": "stretches As–O"}, {"frequency_cm-1": 593, "symmetry": "A2 (∥ c)", "relative_intensity": 30, "raman_active": false, "kinetic_energy": "O 75%"}, {"frequency_cm-1": 707, "symmetry": "E (⊥ c)", "relative_intensity": 3, "raman_active": true, "kinetic_energy": "O 71%, Al 28%", "motion": "stretches Al–O"}, {"frequency_cm-1": 709, "symmetry": "E (⊥ c)", "relative_intensity": 100, "raman_active": true, "kinetic_energy": "O 71%, Al 28%", "motion": "stretches Al–O"}, {"frequency_cm-1": 727, "symmetry": "A1", "relative_intensity": null, "raman_active": true, "kinetic_energy": "O 49%, Al 43%"}, {"frequency_cm-1": 797, "symmetry": "A2 (∥ c)", "relative_intensity": 2, "raman_active": false, "kinetic_energy": "O 94%", "motion": "stretches As–O and Al–O"}, {"frequency_cm-1": 804, "symmetry": "A1", "relative_intensity": null, "raman_active": true, "kinetic_energy": "O 89%", "motion": "stretches As–O and Al–O"}, {"frequency_cm-1": 1054, "symmetry": "A2 (∥ c)", "relative_intensity": 20, "raman_active": false, "kinetic_energy": "O 79%, Al 21%", "motion": "stretches Al–O"}]}, "ground_state": {"method": "r²SCAN", "program": "dft", "energy_above_hull_meV_per_atom": 1, "magnetic_order": "none"}, "notes_on_the_results": {"notes": ["The Born charges, as means over directions and each element's atoms, are 2.57 for Sr, 2.65 for Al, 2.39 for As and −1.81 for O. A line's dipole needn't follow from the mean Born charges, since their principal values run from 1.78 to 2.70 for As and from −2.85 to −1.00 for O."]}, "run_times": {"this_property": ["r²SCAN DFPT Γ-point phonons, permittivity and Born charges with their ground state (12 atoms, 49 k-points, further k-points of its own for the field's response): 20 s on 16 vCPUs (AMD EPYC)."]}}